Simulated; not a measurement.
{"formula": "NiPtCu", "space_group": "P4/nmm", "property": "magnetocrystalline anisotropy and orbital moments", "method": {"name": "r²SCAN with spin–orbit coupling, in the projected form, by second variation, summed by tetrahedra", "program": "dft", "known_error": "On 20 ferromagnetic metals in our tests, given their measured structures and orders, it had the measured easy direction for 16 and the anisotropy constant within a factor of two for 10, but another order can reverse its sign. r²SCAN has no unique form for spins that can tilt. On 60 random magnets with small cells, in the DFT code but with smearing, older PAW data and coarser k-meshes, the spin–orbit part in its multicollinear form, which we trust less, differed from the projected form's by a median of 21%, and had the other sign for 6. In the projected form, second variation came within 10% of self-consistent runs for 56 of the 58 of those that had both."}, "notes": ["With so heavy an element, second variation can be a third off a self-consistent result.", "The anisotropy is for 0 K, and includes the dipolar energy. We haven't tested the orbital moments against measurements.", "The remaining notes are on the crystal's structure and ground state.", "r²SCAN can give a metal moments that are too large, or that the real one lacks, and can choose the wrong order."], "caution": "The crystal's structure or ground state is in some doubt; see the notes after the results.", "structure": {"origin_choice": 2, "cell": {"a": 2.712, "c": 10.23}, "sites": [["Ni", "2c", 0.25, 0.25, 0.0725], ["Pt", "2c", 0.25, 0.25, 0.7548], ["Cu", "2c", 0.25, 0.25, 0.4223]], "relaxed_in": "r²SCAN", "starting_structure": "a calculated one from the Alexandria database"}, "values": {"anisotropy_constant_MJ_per_m3": -2.46, "anisotropy_energy_meV_per_magnetic_atom": -0.58, "easy_plane_at_right_angles_to": "c", "direction_is_clear_of_the_k_point_error": true, "field_that_turns_it_out_of_the_plane_T": 21, "spin_magnetisation_T": 0.29, "orbital_moments_μB": {"spins along c": {"Ni": 0.045, "Pt": 0.039}, "spins along a": {"Ni": 0.042, "Pt": 0.046}}}, "ground_state": {"method": "r²SCAN", "program": "dft", "energy_above_hull_meV_per_atom": 44, "magnetic_order": "ferromagnetic", "kind_of_order_is_decided_in_this_method": false}, "notes_on_the_results": {"notes": ["Spin–orbit coupling is added to the collinear state by second variation. In r²SCAN the spin moments within atomic spheres are Ni 0.87, Pt 0.14 μB.", "The spins lie in the plane at right angles to c. Along c they cost 0.58 meV per magnetic atom more, so K = −2.46 MJ/m³, to within about 0.10 from the k-points and how they are summed.", "In meV per magnetic atom, the energy along a less that along c is made of −0.56 from spin–orbit coupling in second variation with smearing, −0.01 from removing the smearing and −0.01 from the dipolar fields between the atoms (without a sample's shape). Half the change in each element's spin–orbit energy is Ni −0.03, Pt −0.52, Cu +0.00. That splits what two elements cause together equally between them, and would add up to the first part if second order were exact.", "Orbital moments are means over a site's atoms, projected on orthogonalised (Löwdin) atomic orbitals, in second variation, and positive where parallel to the atom's spin.", "As a magnet it has no easy axis, and so no magnetic hardness.", "The dipolar part is summed over the spin density of the run without spin–orbit coupling. It leaves out each atom's field on itself, taking an atom to be all the points that lie nearest to it.", "In its projected form, r²SCAN sees the spin density only along the direction that is being tested, so a tilt of the spins away from that direction has no exchange field.", "The finest k-mesh has 17,496 points. The directions' energies are summed on it by tetrahedra, which have no smearing but converge more slowly with the k-mesh. The density, the spin and orbital moments and the elements' shares have a Gaussian smearing of 0.1 eV. The PAW data and the cutoff, of 627 eV, are the defaults of the DFT code.", "The remaining notes are on the crystal's structure and ground state.", "The magnetic order is undecided, since the lowest states are too close to rank with confidence."]}, "run_times": {"this_property": ["r²SCAN single point (6 atoms, 648 k-points, spin-polarised): 13 s on 4 vCPUs (AMD EPYC).", "NumPy and SciPy, dipolar sum over the spin density: 2 s on 4 vCPUs (AMD EPYC).", "r²SCAN single point with force-theorem magnetic anisotropy, continued from the converged state, 2 runs (6 atoms, 648 k-points, spin-polarised): 1.9 min (5,184-point k-mesh for the non-self-consistent bands) and 3.9 min (17,496-point k-mesh for the non-self-consistent bands) on 4 vCPUs (AMD EPYC).", "Together these used 24 vCPU-minutes."]}}